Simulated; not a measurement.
{"formula": "Y3C4", "space_group": "P4/mnc", "property": "Bader charges", "method": {"name": "r²SCAN, with Bader's analysis of an all-electron density by linearised augmented plane waves (LAPW), on the structure that was relaxed by PAW", "program": "dft", "known_error": "We give no figure for the error by LAPW, which is used since the crystal has a C–C bond under 1.3 Å. How the electrons of a short C–C bond, triple or double, are divided between its two carbons is sensitive to the method and the basis, so those carbons' own charges are less sure than an element's mean."}, "notes": ["Sites are numbered by element in the order of the structure's list, and are given only where an element's atoms differ by 0.05 e or more.", "A Bader charge is not an oxidation state: in a salt it's usually smaller, and in an alloy it also counts how the atoms share the space.", "Our own script averages the atoms' charges, and gives any maximum of the density on a bond between two like atoms of a non-metal or metalloid to those atoms.", "Electrons between the atoms, as in an electride, count as an atom's unless the density has a maximum there."], "structure": {"cell": {"a": 8.118, "c": 16.002}, "sites": [["Y", "2a", 0, 0, 0], ["Y", "4e", 0, 0, 0.3127], ["Y", "8h", 0.202, 0.4044, 0], ["Y", "16i", 0.0998, 0.7117, 0.1466], ["C", "4e", 0, 0, 0.1573], ["C", "4e", 0, 0, 0.4595], ["C", "8g", 0.3503, 0.8503, 0.25], ["C", "8h", 0.1058, 0.6954, 0], ["C", "16i", 0.0982, 0.3064, 0.3264]], "relaxed_in": "r²SCAN", "starting_structure": "a calculated one from the Materials Project"}, "values": {"mean_charges_e": {"Y": 1.82, "C": -1.36}, "charges_of_unlike_sites_e": {"Y1": 1.83, "Y2": 1.91, "Y3": 1.84, "Y4": 1.78, "C1": -2.25, "C2": -1.1, "C3": -0.95, "C4": -2.23, "C5": -0.98}, "mean_basin_volumes_Å3": {"Y": 14.4, "C": 15.6}}, "ground_state": {"method": "r²SCAN", "program": "dft", "energy_above_hull_meV_per_atom": 0, "magnetic_order": "none"}, "run_times": {"this_property": ["r²SCAN all-electron LAPW single point with Bader charges (70 atoms, 100 k-points): 12 min on 16 vCPUs (Intel Xeon)."]}}